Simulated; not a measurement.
{"formula": "Y3Sc2Al3O12", "space_group": "Ia-3d", "property": "relaxed structure and ground state", "method": {"name": "r²SCAN0", "program": "dft", "in_general": "The crystal is relaxed with density functional theory in a plane-wave PAW code, using r²SCAN0, a hybrid of r²SCAN with a quarter of exact exchange, with spin. DFT starts from a learned potential's guess (PET-MAD or PET-OMat) where that lies near the starting structure, and from the starting structure too where the guess goes far. A few collinear magnetic orders are tried wherever a moment survives, and the relaxation keeps the starting symmetry unless such an order lowers it. All this is at 0 K, for perfectly ordered crystals, without zero-point energy, spin–orbit coupling, a Hubbard U or long-range dispersion forces. Here r²SCAN relaxes each crystal first and searches its magnetic orders. r²SCAN0 then relaxes it again on a coarser k-mesh, and its energy is corrected to the usual mesh by the change that r²SCAN shows between the two. In HSE06, where we tested it, that leaves an error of about 2 meV per atom in an insulator, and up to 20 in a metal. Where both functionals give a crystal no moments and a gap of over 0.15 eV, and r²SCAN shows that the coarser mesh displaces its structure, that is corrected in the same way."}, "structure": {"cell": {"a": 12.276}, "sites": [["Y", "24c", 0.125, 0, 0.25], ["Sc", "16a", 0, 0, 0], ["Al", "24d", 0.375, 0, 0.25], ["O", "96h", 0.0315, 0.0566, 0.6569]], "relaxed_in": "r²SCAN0", "starting_structure": "a calculated one from the Materials Project", "before_relaxation": {"space_group": "Ia-3d", "cell": {"a": 12.447}, "sites": [["Y", "24c", 0.125, 0, 0.25], ["Sc", "16a", 0, 0, 0], ["Al", "24d", 0.375, 0, 0.25], ["O", "96h", 0.0313, 0.0565, 0.6568]]}}, "values": {"volume_Å3_per_atom": 11.56, "density_g_per_cm3": 4.52, "formation_energy_eV_per_atom": -3.785, "band_gap_eV": 7.27, "least_direct_gap_eV": 7.27, "magnetic_order": "none"}, "notes_on_the_results": {"notes": ["Relaxed Y₃Sc₂Al₃O₁₂: space group Ia-3d, 80 atoms in the primitive cell, 11.56 Å³ per atom, 4.52 g/cm³", "Neighbours: Y has 8 O (4 at 2.34 and 4 at 2.44 Å). Sc has 6 O at 2.08 Å [ScO₆ octahedron, angles 86 to 94°]. Al has 4 O at 1.76 Å [AlO₄ tetrahedron, angles 99 to 115°]. O has 1 Al at 1.76 Å, 1 Sc at 2.08 Å (Al–O–Sc 126°) and 2 Y at 2.34 and 2.44 Å. The shortest Y–Al distance is 3.07 Å, Y–Sc 3.43 Å, Sc–Al 3.43 Å, Y–Y 3.76 Å and Al–Al 3.76 Å.", "Formation energy: −3.785 eV per atom, from hcp Y (space group P6_3/mmc, antiferromagnetic in the lowest state that our search found in r²SCAN0, unlike the real metal), hcp Sc (space group P6_3/mmc, ferromagnetic in the lowest state that our search found in r²SCAN0, unlike the real metal), fcc Al (space group Fm-3m) and O₂ molecules.", "Magnetism: no moments.", "r²SCAN had relaxed the crystal to 11.72 Å³ per atom.", "Band gap (r²SCAN0): 7.27 eV, direct, at Γ. On this structure r²SCAN's gap is 4.99 eV, and direct."]}, "run_times": {"this_calculation": ["The learned potential PET-MAD, first guess at the structure, which DFT may not use (80 atoms): 20 s on 4 vCPUs (AMD EPYC).", "r²SCAN single point, 3 runs (80 atoms): from 16 s to 21 s (both of those: 4×4×4 k-mesh) on 16 vCPUs (AMD EPYC), summing to 58 s.", "r²SCAN single point (80 atoms, 2×2×2 k-mesh): 19 s on 4 vCPUs (AMD EPYC).", "r²SCAN relaxation (80 atoms, 3×3×3 k-mesh, 5 steps): 21 s on 16 vCPUs (AMD EPYC).", "r²SCAN0 relaxation (80 atoms, 2×2×2 k-mesh, 5 steps): 83 s on 32 vCPUs (AMD EPYC).", "r²SCAN single point with band energies, 2 runs (80 atoms, 3×3×3 k-mesh): 11 s (bands at 2 k-points) and 18 s (bands at 8 k-points) on 16 vCPUs (AMD EPYC).", "r²SCAN0 single point (80 atoms, 2×2×2 k-mesh): 35 s on 32 vCPUs (Intel Xeon).", "Together these used 94 vCPU-minutes."]}}